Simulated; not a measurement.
{"property": "core-level binding energies and their shifts (XPS)", "surface": "Ru(0001), with a quarter layer of O in hcp hollows (2×2)", "species": "SF6 (sulfur hexafluoride), after a reaction on the surface. It is split into F3S (with no bond to the surface) and 3 × F (bonded to the surface's Ru). Within the adsorbate 3 S–F bonds opened. Within the slab 2 Ru–O bonds opened and 2 Ru–O bonds formed.", "series": ["Core levels of the products of the adsorption of fluorinating gases on Ru(0001), with a quarter layer of O in hcp hollows (2×2), changing the gas", "Core levels of the products of the adsorption of compounds of S on Ru(0001), with a quarter layer of O in hcp hollows (2×2), changing the ligands", "Core levels of the products of the adsorption of the compounds MF6 on Ru(0001), with a quarter layer of O in hcp hollows (2×2), changing the central atom M", "Core levels of the products of the adsorption of SF6 on metals with adsorbed O, changing the metal, with its usual cover of O", "Core levels of the products of the adsorption of SF6 on the metals, nitrides and oxides that meet in selective deposition, changing the surface", "Core levels of the products of the adsorption of SF6 on Ru(0001), changing how the surface is ended"], "slab": "The slab was cut from the bulk crystal, with 4 atomic layers. The lowest 2 are held at the bulk's places. Here its cell has 64 Ru, 4 O, S and 6 F in all, on 1.01 nm², which makes 0.99 of the added species per nm².", "definition": "A binding energy is the energy that takes one electron out of that atom's core shell, with the other electrons relaxed and the nuclei held, as in the main line of an X-ray photoelectron spectrum (XPS). It counts from the Fermi level. For a shift from a gas, the clean face's work function is added. A shift is this line less the other, so that a positive one is a higher binding energy. Its initial-state part is the change in the depth of the shell's Kohn–Sham level without a hole, and its final-state part is the rest, which is negative where the hole is better screened. Satellites, multiplets and vibrations are left out.", "method": "Plane-wave PAW DFT in VASP 6.6.1, in r²SCAN, RPBE and PBEsol, all on that one structure, with a cutoff of 450 eV, real-space projectors, Gaussian smearing of 0.15 eV, a shifted 3×3 mesh, and the Coulomb kernel cut off across the vacuum. The PAW files are Ru, O, S_GW and F. Each energy is the difference of two self-consistent total energies, with and without the hole (ΔSCF). The hole is spherical and has no spin, and the rest of the core is frozen. The runs have no spin. The electron goes to the Fermi level. Our own classical correction, for a charge and its mirror image with the calculated dipole, takes out the repulsion of the hole's periodic images. Charges are Bader's, from critic2, and count the hole's own. They're only a rough guide to a shift, since a hole makes its atom's basin swell, and the border between two atoms of one element moves easily. So a species' gain of Bader electrons overstates what the hole draws from the slab, most of all where its atom is bonded to the surface. A bond here is a distance within about 0.4 Å of the sum of two covalent radii.", "scale": "The calculation gives only differences, so each functional is made to match one measured line of each element, which no shift depends on: F 1s at 694.31 eV in HF gas (as given by Beach, 1985); S 2p3/2 at 170.2 eV in H2S gas (as given by Jolly, 1980); Ru 3d5/2 at 280 eV from the Fermi level in ruthenium (as given by the X-Ray Data Booklet).", "known_errors": "Our lab check was on faces of metals, clean and with atoms or small molecules. r²SCAN missed 19 measured shifts of the substrate's own top atoms by 0.07 eV on average, or 20% of their mean size (RPBE by 0.06 eV and PBEsol by 0.06 eV), and by 0.1 at most, and had the right sign in 15 of the 15 of 0.2 eV or more. It missed 34 binding energies by 0.20 eV on average, or 0.05% (RPBE by 0.26 eV and PBEsol by 0.27 eV), and by 0.7 at most. In a change of those from one species or surface to another it missed by 0.29 eV, or 23% of the changes' mean size. That met our own marks. It had no case like this one, with such a species on this sort of substrate, so these values' errors may be larger. On the molecules by which we chose the PAW files, r²SCAN's shifts differed on average from those of all-electron PySCF, whose whole core relaxes, by 0.03 eV for F (3%; 8 molecules; 0.01 eV in the final-state part alone), 0.29 eV for S (6%; 6 molecules; 0.05 eV in the final-state part alone) and 0.34 eV for Ru (5%; 3 molecules; 0.07 eV in the final-state part alone). In tests on Al, Cu or Ru, a line moved by 0.02 eV on average and 0.07 at most with the holes twice as far apart, at the same coverage (6 holes, in PBEsol); by 0.01 eV on average and 0.02 at most with a finer k-mesh (6 holes, in PBEsol); by 0.04 eV on average and 0.14 at most with a cutoff of 600 eV and exact projectors (6 holes, in r²SCAN). At the top of a tall species the holes' distance moved one by 0.11 eV. No thicker slab of a metal was tested. No shift of a surface species from a free molecule was checked against measurements, and such a one also has the error of the face's vacuum level. The lines are for this coverage, and include the field of the species in the other cells. In three PBEsol tests outside metals, a quarter of the coverage moved a line by 0.14 to 0.37 eV, or 14 to 27% of the species' change to the vacuum level. A line also depends on its structure: bonds 0.02 Å shorter moved one molecule's Hf 4f by 0.22 eV.", "substrate": {"about": "Its own lines are of a hole in a supercell of 96 atoms of the bulk crystal, at the slab's calculated lattice. The scales' crystals have lattices of their own, so even a pure metal's line can differ a little from the one that sets its scale.", "binding_energy_eV": {"Ru 3d5/2": {"r²SCAN": 279.99, "RPBE": 280.0, "PBEsol": 279.99}}, "clean_face's_work_function_eV": {"r²SCAN": 5.21, "RPBE": 5.02, "PBEsol": 5.3}, "work_function_with_the_species_in_r²SCAN_eV": 5.41}, "lines": [{"line": "F 1s", "atom": "F1", "which_is": "F, bonded to 2 Ru of the surface", "atoms_like_it_with_itself": 1, "bond_lengths_ang": {"surface Ru": [2.12, 2.21]}, "height_over_the_clean_face's_outermost_heavy_atom_ang": 0.5, "binding_energy_eV": {"r²SCAN": 682.92, "RPBE": 682.93, "PBEsol": 683.06}, "shifts": [{"from": "free SF6's F bonded to S", "eV": {"r²SCAN": -6.75, "RPBE": -6.64, "PBEsol": -6.43}, "initial-state_part_in_r²SCAN_eV": -2.25, "final-state_part_in_r²SCAN_eV": -4.5}], "in_r²SCAN": {"bader_charge_without_and_with_the_hole_e": [-0.65, -0.04], "species'_gain_of_bader_electrons_with_the_hole": 0.44, "correction_for_the_hole's_images_already_included_eV": -0.01}}, {"line": "S 2p3/2", "atom": "S2", "which_is": "S in F3S (which has no bond to the surface), bonded to 3 F", "atoms_like_it_with_itself": 1, "bond_lengths_ang": {"F": [1.55, 1.57, 1.58]}, "height_over_the_clean_face's_outermost_heavy_atom_ang": 2.1, "doubt": "The hole draws much of an electron from the slab, although its species has no bond to the surface. That state may be weak in a spectrum, whose main line would then lie higher.", "binding_energy_eV": {"r²SCAN": 168.49, "RPBE": 168.2, "PBEsol": 168.15}, "shifts": [{"from": "free SF6's S bonded to 6 F", "eV": {"r²SCAN": -6.39, "RPBE": -6.34, "PBEsol": -6.12}, "initial-state_part_in_r²SCAN_eV": -3.08, "final-state_part_in_r²SCAN_eV": -3.31}], "in_r²SCAN": {"bader_charge_without_and_with_the_hole_e": [2.63, 2.0], "species'_gain_of_bader_electrons_with_the_hole": 0.88, "correction_for_the_hole's_images_already_included_eV": -0.01}}, {"line": "F 1s", "atom": "F3", "which_is": "F, bonded to Ru of the surface", "atoms_like_it_with_itself": 2, "bond_lengths_ang": {"surface Ru": [2.05]}, "height_over_the_clean_face's_outermost_heavy_atom_ang": 0.9, "binding_energy_eV": {"r²SCAN": 683.0, "RPBE": 683.01, "PBEsol": 683.11}, "shifts": [{"from": "free SF6's F bonded to S", "eV": {"r²SCAN": -6.67, "RPBE": -6.56, "PBEsol": -6.38}, "initial-state_part_in_r²SCAN_eV": -2.57, "final-state_part_in_r²SCAN_eV": -4.1}], "in_r²SCAN": {"bader_charge_without_and_with_the_hole_e": [-0.65, -0.03], "species'_gain_of_bader_electrons_with_the_hole": 0.38, "range_of_the_like_atoms'_initial-state_shifts_from_this_one_eV": [0.0, 0.22], "correction_for_the_hole's_images_already_included_eV": -0.04}}, {"line": "F 1s", "atom": "F4", "which_is": "F in F3S (which has no bond to the surface), bonded to S", "atoms_like_it_with_itself": 3, "bond_lengths_ang": {"S": [1.57]}, "height_over_the_clean_face's_outermost_heavy_atom_ang": 3.0, "doubt": "The hole draws much of an electron from the slab, although its species has no bond to the surface. That state may be weak in a spectrum, whose main line would then lie higher.", "binding_energy_eV": {"r²SCAN": 687.06, "RPBE": 686.91, "PBEsol": 686.9}, "shifts": [{"from": "free SF6's F bonded to S", "eV": {"r²SCAN": -2.61, "RPBE": -2.66, "PBEsol": -2.59}, "initial-state_part_in_r²SCAN_eV": 0.18, "final-state_part_in_r²SCAN_eV": -2.79}], "in_r²SCAN": {"bader_charge_without_and_with_the_hole_e": [-0.66, 0.02], "species'_gain_of_bader_electrons_with_the_hole": 0.6, "range_of_the_like_atoms'_initial-state_shifts_from_this_one_eV": [-0.18, 0.31], "correction_for_the_hole's_images_already_included_eV": -0.14}}, {"line": "Ru 3d5/2", "atom": "Ru5", "which_is": "surface Ru bonded to 9 Ru, and to F of the species", "atoms_like_it_with_itself": 3, "bond_lengths_ang": {"Ru": "2.55 to 2.77", "species F": [2.08]}, "height_over_the_clean_face's_outermost_heavy_atom_ang": -1.2, "binding_energy_eV": {"r²SCAN": 280.05, "RPBE": 280.03, "PBEsol": 280.05}, "shifts": [{"from": "the substrate's own line", "eV": {"r²SCAN": 0.05, "RPBE": 0.04, "PBEsol": 0.06}, "initial-state_part_in_r²SCAN_eV": 0.07, "final-state_part_in_r²SCAN_eV": -0.02}], "in_r²SCAN": {"bader_charge_without_and_with_the_hole_e": [0.24, -0.08], "range_of_the_like_atoms'_initial-state_shifts_from_this_one_eV": [-0.19, 0.01], "correction_for_the_hole's_images_already_included_eV": 0.0}}, {"line": "Ru 3d5/2", "atom": "Ru6", "which_is": "surface Ru bonded to O and 9 Ru, and to F of the species", "atoms_like_it_with_itself": 1, "bond_lengths_ang": {"O": [2.0], "Ru": "2.57 to 2.80", "species F": [2.21]}, "height_over_the_clean_face's_outermost_heavy_atom_ang": -1.1, "binding_energy_eV": {"r²SCAN": 280.2, "RPBE": 280.18, "PBEsol": 280.2}, "shifts": [{"from": "the substrate's own line", "eV": {"r²SCAN": 0.21, "RPBE": 0.19, "PBEsol": 0.2}, "initial-state_part_in_r²SCAN_eV": 0.31, "final-state_part_in_r²SCAN_eV": -0.1}], "in_r²SCAN": {"bader_charge_without_and_with_the_hole_e": [0.4, 0.07], "correction_for_the_hole's_images_already_included_eV": 0.0}}], "agreement_of_the_functionals": {"shifts_whose_sign_they_agree_on": 5, "shifts_whose_sign_they_disagree_on": 0, "other_shifts_within_0.1_eV_of_zero_in_one_or_more": 1, "their_mean_span": "0.16 eV, or 4% of the shifts' mean size"}, "clean_face's_top_atoms'_binding_energies_in_r²SCAN_eV": ["Ru bonded to O and 9 Ru, 1.1 Å deep: 280.10", "Ru bonded to 9 Ru, 1.2 Å deep: 279.49", "Ru bonded to 12 Ru, 3.2 Å deep: 280.20"], "structure": {"about": "In Å, with z along the outward normal. The atoms with lines are numbered, and the rest of the species and the slab's nearest atoms follow.", "cell_ang": [[10.788, 0.0, 0.0], [-5.394, 9.343, 0.0], [0.0, 0.0, 21.0]], "atoms": ["F1 0.00 0.00 0.00", "S2 2.26 -0.32 1.53", "F3 3.76 -1.30 0.31", "F4 1.29 0.50 2.45", "Ru5 2.30 1.18 -1.74", "Ru6 0.90 -1.13 -1.68", "F 3.53 0.28 2.17", "F 2.26 -1.57 2.50", "F 2.42 1.37 0.33", "O 1.02 -2.74 -0.49", "Ru 3.70 -1.20 -1.73", "Ru -0.37 1.09 -1.77", "Ru 3.63 1.93 -3.79", "Ru 0.95 1.93 -3.79", "Ru 2.29 -0.43 -3.77", "Ru -0.41 -0.44 -3.80", "Ru 1.01 3.45 -1.70", "Ru 3.58 3.46 -1.71", "Ru -1.74 -1.23 -1.72", "Ru 0.92 -2.75 -3.80", "Ru 4.97 1.13 -1.78", "Ru -0.45 -3.51 -1.64", "Ru 2.32 -3.53 -1.71", "Ru 4.98 -3.46 -1.70", "O -3.13 -0.41 -0.56", "Ru 6.27 -1.26 -1.70"]}, "run_times": ["the ground state of a slab in VASP, in PBEsol and then RPBE and then r²SCAN (75 atoms): 1,504 s on 16 vCPUs (Intel Xeon).", "a core hole of a slab in VASP, in PBEsol and then RPBE and then r²SCAN, 6 runs (75 atoms): 1,254 to 2,736 s each on 16 vCPUs (AMD EPYC, Intel Xeon)."]}